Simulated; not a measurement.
{"formula": "Sr6AuZn", "space_group": "I4/mmm", "property": "Bader charges", "method": {"name": "r²SCAN, with Bader's analysis of the density", "program": "our DFT code", "known_error": "In our tests on over 100 crystals, our DFT code's and VASP's mean charges of an element differed by 0.01 e in the median, and by about 0.3 e at most, in perchlorates, where our DFT code's match a calculation with all the electrons."}, "notes": ["Sites are numbered by element in the order of the structure's list, and are given only where an element's atoms differ by 0.05 e or more.", "A Bader charge is not an oxidation state: in a salt it's usually smaller, and in an alloy it also counts how the atoms share the space.", "Our own script averages the atoms' charges, and gives any maximum of the density on a bond between two like atoms of a non-metal or metalloid to those atoms.", "Electrons between the atoms, as in an electride, count as an atom's unless the density has a maximum there.", "The values leave out spin–orbit coupling."], "values": {"mean_charges_e": {"Sr": 0.61, "Au": -1.98, "Zn": -1.7}, "charges_of_unlike_sites_e": {"Sr1": -0.26, "Sr2": 1.05}, "mean_basin_volumes_Å3": {"Sr": 38.9, "Au": 47.9, "Zn": 46.3}}, "structure": {"cell": {"a": 5.606, "c": 20.859}, "sites": [["Sr", "4e", 0, 0, 0.2518], ["Sr", "8g", 0, 0.5, 0.0874], ["Au", "2a", 0, 0, 0], ["Zn", "2b", 0, 0, 0.5]], "relaxed_in": "r²SCAN", "starting_structure": "a calculated one from the Alexandria database"}, "ground_state": {"method": "r²SCAN", "program": "our DFT code", "energy_above_hull_meV_per_atom": 45, "magnetic_order": "none"}, "run_times": {"this_property": ["Our DFT code, r²SCAN single point with Bader charges (8 atoms, 392 k-points): 24 s on 4 vCPUs (AMD EPYC)."]}}